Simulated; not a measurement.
{"formula": "AgZn3GaS5", "space_group": "P1", "property": "electric field gradients and quadrupole couplings", "method": {"name": "r²SCAN", "program": "dft", "known_error": "In our tests on 74 crystals, 83 quadrupole couplings of various elements lay typically 10% from the measured ones, and within 25% four times in five, though small ones can be far off."}, "notes": ["The gradients are for atoms at rest. Vzz is the tensor's principal value of largest size. A coupling is the size of eQVzz/h, for the isotope's tabulated quadrupole moment Q (Stone, IAEA, INDC(NDS)-0833, 2021). A site's number counts its element's sites in the structure's order.", "The remaining notes are on the crystal's structure and ground state.", "r²SCAN puts Cu's and Ag's filled d levels too high, so such a compound's gap is typically 0.6 to 1.1 eV too narrow, and can close."], "caution": "Some of these results are doubtful; see the notes after them.", "values": {"sites": {"Ag1": {"Vzz_1e21_V_per_m2": 1.8, "asymmetry": 0.97}, "Ag2": {"Vzz_1e21_V_per_m2": 1.75, "asymmetry": 0.91}, "Zn1": {"Vzz_1e21_V_per_m2": -1.46, "asymmetry": 0.81, "isotope": "67Zn", "quadrupole_coupling_size_MHz": 4.3, "highest_NQR_line_MHz": 1.17}, "Zn2": {"Vzz_1e21_V_per_m2": 1.8, "asymmetry": 0.97, "isotope": "67Zn", "quadrupole_coupling_size_MHz": 5.31, "highest_NQR_line_MHz": 1.41}, "Zn3": {"Vzz_1e21_V_per_m2": -2.03, "asymmetry": 0.26, "isotope": "67Zn", "quadrupole_coupling_size_MHz": 6.0, "highest_NQR_line_MHz": 1.78}, "Zn4": {"Vzz_1e21_V_per_m2": -1.29, "asymmetry": 0.18, "isotope": "67Zn", "quadrupole_coupling_size_MHz": 3.81, "highest_NQR_line_MHz": 1.14}, "Zn5": {"Vzz_1e21_V_per_m2": 1.71, "asymmetry": 0.53, "isotope": "67Zn", "quadrupole_coupling_size_MHz": 5.04, "highest_NQR_line_MHz": 1.44}, "Zn6": {"Vzz_1e21_V_per_m2": 2.6, "asymmetry": 0.94, "isotope": "67Zn", "quadrupole_coupling_size_MHz": 7.66, "highest_NQR_line_MHz": 2.05}, "Ga1": {"Vzz_1e21_V_per_m2": 2.31, "asymmetry": 0.17, "Vzz_axis": "at 72° to its shortest bond (to S)", "isotope": "69Ga", "quadrupole_coupling_size_MHz": 9.55, "highest_NQR_line_MHz": 4.8}, "Ga2": {"Vzz_1e21_V_per_m2": 1.25, "asymmetry": 0.64, "Vzz_axis": "at 68° to its shortest bond (to S)", "isotope": "69Ga", "quadrupole_coupling_size_MHz": 5.17, "highest_NQR_line_MHz": 2.75}, "S1": {"Vzz_1e21_V_per_m2": 6.1, "asymmetry": 0.9, "isotope": "33S", "quadrupole_coupling_size_MHz": 10.2, "highest_NQR_line_MHz": 5.77}, "S2": {"Vzz_1e21_V_per_m2": 4.83, "asymmetry": 0.48, "isotope": "33S", "quadrupole_coupling_size_MHz": 8.1, "highest_NQR_line_MHz": 4.2}, "S3": {"Vzz_1e21_V_per_m2": -4.01, "asymmetry": 0.2, "isotope": "33S", "quadrupole_coupling_size_MHz": 6.73, "highest_NQR_line_MHz": 3.39}, "S4": {"Vzz_1e21_V_per_m2": 6.31, "asymmetry": 0.85, "isotope": "33S", "quadrupole_coupling_size_MHz": 10.6, "highest_NQR_line_MHz": 5.89}, "S5": {"Vzz_1e21_V_per_m2": 6.6, "asymmetry": 0.75, "isotope": "33S", "quadrupole_coupling_size_MHz": 11.1, "highest_NQR_line_MHz": 6.03}, "S6": {"Vzz_1e21_V_per_m2": 6.0, "asymmetry": 0.91, "isotope": "33S", "quadrupole_coupling_size_MHz": 10.1, "highest_NQR_line_MHz": 5.69}, "S7": {"Vzz_1e21_V_per_m2": -1.02, "asymmetry": 0.2, "isotope": "33S", "quadrupole_coupling_size_MHz": 1.71, "highest_NQR_line_MHz": 0.859}, "S8": {"Vzz_1e21_V_per_m2": 5.86, "asymmetry": 0.92, "isotope": "33S", "quadrupole_coupling_size_MHz": 9.83, "highest_NQR_line_MHz": 5.56}, "S9": {"Vzz_1e21_V_per_m2": 5.87, "asymmetry": 0.83, "isotope": "33S", "quadrupole_coupling_size_MHz": 9.85, "highest_NQR_line_MHz": 5.46}, "S10": {"Vzz_1e21_V_per_m2": 6.83, "asymmetry": 0.71, "isotope": "33S", "quadrupole_coupling_size_MHz": 11.5, "highest_NQR_line_MHz": 6.19}}}, "structure": {"cell": {"a": 6.339, "b": 6.667, "c": 10.193, "alpha": 70.96, "beta": 90.01, "gamma": 89.96}, "sites": [["Ag", "1a", 0, 0, 0], ["Ag", "1a", 0.4981, 0.1332, 0.4019], ["Zn", "1a", 0.0059, 0.7864, 0.4074], ["Zn", "1a", 0.0068, 0.4078, 0.1987], ["Zn", "1a", 0.4972, 0.3437, 0.9976], ["Zn", "1a", 0.509, 0.9243, 0.8077], ["Zn", "1a", 0.5125, 0.5243, 0.603], ["Zn", "1a", 1.0033, 0.5958, 0.8032], ["Ga", "1a", 0.0053, 0.1915, 0.6006], ["Ga", "1a", 0.5059, 0.7269, 0.203], ["S", "1a", 0.1008, 0.1284, 0.402], ["S", "1a", 0.1358, 0.5154, 0.6055], ["S", "1a", 0.1351, 0.3566, 1.0016], ["S", "1a", 0.1396, 0.9303, 0.7843], ["S", "1a", 0.1459, 0.7207, 0.2164], ["S", "1a", 0.6027, 0.9988, 0.0089], ["S", "1a", 0.6341, 0.6001, 0.7979], ["S", "1a", 0.637, 0.774, 0.4003], ["S", "1a", 0.638, 0.4183, 0.1881], ["S", "1a", 0.6458, 0.1927, 0.6182]], "relaxed_in": "r²SCAN", "starting_structure": "a calculated one from the Materials Project"}, "ground_state": {"method": "r²SCAN", "program": "dft", "energy_above_hull_meV_per_atom": 13, "magnetic_order": "none"}, "notes_on_the_results": {"notes": ["By Löwdin's projections, Ga1's p orbital along the axis of Vzz holds 0.55 electrons, and the two across it 0.57 each on average; Ga2's p orbital along the axis of Vzz holds 0.55 electrons, and the two across it 0.57 each on average. These counts move charge from anions to cations, so they compare only between sites with like neighbours, and to about 0.03 electron. So small an imbalance says little about the gradient.", "Where the asymmetry is near 1, Vzz's sign and axis say little."]}, "run_times": {"this_property": ["r²SCAN single point with electric field gradients (20 atoms, 90 k-points): 20 s on 16 vCPUs (AMD EPYC).", "r²SCAN single point (20 atoms, 90 k-points): 28 s on 16 vCPUs (AMD EPYC).", "Together these used 13 vCPU-minutes."]}}